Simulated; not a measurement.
{"formula": "CsBr", "space_group": "Pm-3m", "property": "the elastic constants, and the bulk, shear and Young's moduli", "method": {"name": "small strains, starting from the crystal as relaxed in AM05", "program": "VASP 6.6.1", "run_in": "AM05", "as_run": ["VASP strained the relaxed crystal, in AM05."], "in_general": "The cell is strained slightly along each independent direction, its atoms are relaxed, and the elastic constants are read from the stresses, in the ground state's own method and magnetic order. The moduli are Hill's means for a dense polycrystal at 0 K. They say how a perfect crystal gives at first, and nothing of when it yields or breaks. Our DFT code, VASP or ABINIT gives the forces and stresses, and our own scripts fit the constants to them. Outside our DFT code they also relax the atoms, and they correct VASP's stress for its cutoff."}, "notes": ["VASP strained the relaxed crystal, in AM05."], "structure": {"cell": {"a": 4.339}, "sites": [["Cs", "1a", 0, 0, 0], ["Br", "1b", 0.5, 0.5, 0.5]], "relaxed_in": "AM05", "starting_structure": "a measured one from the Crystallography Open Database"}, "values": {"bulk_modulus_in_GPa": 12, "shear_modulus_in_GPa": 7, "Young's_modulus_in_GPa": 17}, "notes_on_the_results": {"notes": ["Elastic constants in GPa (atoms relaxed under strains of about 1%): C₁₁ = 27.0, C₁₂ = 4.5, C₄₄ = 4.9.", "A polycrystal, by Hill's mean: bulk modulus 12.0 GPa, shear modulus 6.9 GPa, Young's modulus 17.4 GPa, Poisson's ratio 0.26."]}, "run_times": {"this_calculation": ["The learned potential PET-OMat, finite-difference Hessian to precondition DFT's relaxation, 2 runs (2 atoms): 1 s each on 4 vCPUs (AMD EPYC).", "VASP, AM05 relaxation in a fixed cell for the elastic constants, 2 runs (2 atoms, 256 k-points, 1 step): 17 to 18 s each on 16 vCPUs (AMD EPYC).", "Together these used 9.5 vCPU-minutes."]}}